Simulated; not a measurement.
{"step": "BCl* → B* + Cl*", "face": "Mo(111)", "about": "Part of a network of reactions for the thermal atomic layer deposition of Mo on itself. The slab was cut from the crystal at rev-vdW-DF2's lattice (a = 3.149 Å), and is 9.7 Å thick, with its lowest 50% of atoms held. In rev-vdW-DF2 its surface energy is 8% above that of the lowest face that was tried, (110). In rev-vdW-DF2's tests of this slab with Cl, CO and an adatom, a finer k-mesh than the energies' moved an energy of adsorption by up to 0.03 eV (1.5%), a wider cell (where the site was the same) by 0.010 eV (0.6%), and more held layers by 0.06 eV (3.7%), where the percentages are of those energies' mean size.", "method": "Plane-wave PAW DFT in our DFT code. rev-vdW-DF2 made the structures and vibrations, from starts that learned potentials proposed, and r²SCAN+rVV10, optB88-vdW and RPBE are single points on those structures. optB88-vdW is close kin to rev-vdW-DF2, so their agreement shows little, and RPBE has no dispersion, so it binds large fragments too weakly. A star marks what is adsorbed. Each fragment is alone in its cell on a clean face, where a film that grows is crowded and rough. Energies are electronic, with no zero-point energy unless they say so. The slab is Mo84, with its lowest 42 atoms held, in a cell of 1.20 nm² by 25 Å, with a dipole correction. Its k-mesh is 2×2 shifted for structures and 3×3 shifted for energies, which are extrapolated from a Gaussian smearing of 0.2 eV. Each energy had a search for lower electronic states. rev-vdW-DF2's also tested for a magnet, and the other methods have spin only where it found one. Wavenumbers are with the slab held still, so by the reduced mass the stretch of a bond to one of its atoms is too low, by up to about half where that atom is much the lighter. Reactants and products are each at their lowest found, and apart, from runs that aren't among those timed here. Atoms count as bonded within 1.22 times the sum of their covalent radii plus 0.1 Å, and hollows of different stacking aren't told apart.", "search": "The learned potential PET-MAD began 18 scans and 40 guesses with the bonds half made, and refined the lowest, which it also tried at 24 other places. Another learned potential climbed from 32 copies of the lowest tops. DFT tried 3 of the lowest paths, and a lower one may exist. Moves between sites and conformers are taken to be faster than the step. One calculator jumped between all these structures, which is the likely cause of any warning on its trajectory's energy.", "known_errors": ["Against 15 barriers of small molecules on Ru, Rh, Ir and NiAl, derived from measurements (three are those of functionals that match molecular beams, one of them RPBE), the mean absolute error was 0.41 eV (46% of the mean size) in rev-vdW-DF2, 0.50 (55%) in r²SCAN+rVV10, 0.35 (39%) in optB88-vdW and 0.16 (18%) in RPBE. On average rev-vdW-DF2 put the 7 from the gas 0.56 eV (77%) too low, the 5 splittings on the surface 0.29 eV (31%) too low and the 3 recombinations 0.28 eV (22%) too high. In rev-vdW-DF2, 29 differences between them of over 0.2 eV (0.87 on average) were 58% off, and 86% had the right sign. So rev-vdW-DF2 missed our pass mark (0.2 eV and 25%, with differences under 50% off and 85% right in sign). RPBE met it. Trends between faces are barely tested. No measured case had a halogen, a precursor or a large ligand, or was on Mo or a silicide.", "A random 162 steps were searched again on PET-MAD alone, about three times as hard and from another seed. In rev-vdW-DF2 its top was over 0.1 eV lower (about 14% of a typical barrier) in 24, and that much higher in 11. Only 10 of the lower ones were converged saddles that lead to the products, and those were at most 0.5 eV lower.", "As a test of the program alone, VASP made r²SCAN+rVV10 single points on the same structures for 1099 steps of smaller fragments without spin. Its barriers differed from our DFT code's by a mean 0.004 eV (0.6% of their mean size), and by at most 0.03."], "outcome": "The top is a saddle that was converged on DFT's forces, with a negative curvature along its mode. DFT relaxations from its two sides gave the structures before and after it. Those could stop at 0.05 eV/Å, so either may be a shelf and no true minimum. The saddle's mode hardly changes the reacting B–Cl distance, so it's mainly another motion, such as a turn, a slide or an approach to the slab.", "top_above_the_reactants_eV": {"rev-vdW-DF2": 0.02, "r²SCAN+rVV10": -0.01, "optB88-vdW": 0.02, "RPBE": 0.05, "range": "0.06 eV, of values near zero (0.03 eV without RPBE)"}, "reaction_energy_eV": {"rev-vdW-DF2": -0.76, "r²SCAN+rVV10": -0.93, "optB88-vdW": -0.79, "RPBE": -0.75, "range": "0.18 eV, 22% of their mean size (0.17 eV without RPBE)", "signs": "agree"}, "rates": {"about": "By transition-state theory, at kT/h over the highest in free energy of the top and the two sides, with no tunnelling, diffusion or count of equivalent paths. Where two fragments meet, a constant is per site, and is to be multiplied by both coverages. The adsorbate's atoms vibrate harmonically on a rigid slab, with imaginary modes and those under 50 cm⁻¹ raised to that, which understates the entropy of what is loosely bound.", "°C": [200, 300, 400], "forward": {"rev-vdW-DF2_zero_point_change_to_the_top_eV": -0.01, "rev-vdW-DF2_prefactor_over_the_top_at_300_°C_per_s": "2.6e+12", "log10_rate_constant_per_s": {"rev-vdW-DF2": [12.3, 12.4, 12.4], "r²SCAN+rVV10": [12.6, 12.6, 12.6], "optB88-vdW": [12.3, 12.3, 12.4], "RPBE": [12.0, 12.0, 12.1], "range": [0.6, 0.6, 0.5], "range_without_RPBE": [0.3, 0.3, 0.2]}}, "backward": {"rev-vdW-DF2_zero_point_change_to_the_top_eV": 0.01, "rev-vdW-DF2_prefactor_over_the_top_at_300_°C_per_s": "5.4e+11", "log10_rate_constant_per_s": {"rev-vdW-DF2": [3.3, 4.7, 5.8], "r²SCAN+rVV10": [1.8, 3.5, 4.7], "optB88-vdW": [3.0, 4.5, 5.5], "RPBE": [3.0, 4.5, 5.6], "range": [1.5, 1.2, 1.1], "range_without_RPBE": [1.5, 1.2, 1.1]}}}, "in_rev-vdW-DF2": {"apart": {"BCl*": "B to 4 Mo; Cl to 1 Mo", "B*": "B to 7 Mo", "Cl*": "Cl to 3 Mo"}, "along_the_path": {"before": {"eV_against_the_top_on_the_structures_mesh": -0.01, "parting_B1–Cl2_Å": 1.89, "bonded": "B to 4 Mo; Cl to 1 Mo"}, "top": {"eV_against_the_top_on_the_structures_mesh": 0.0, "parting_B1–Cl2_Å": 1.93, "bonded": "B to 4 Mo; Cl to 1 Mo"}, "after": {"eV_against_the_top_on_the_structures_mesh": -0.65, "parting_B1–Cl2_Å": 3.83, "bonded": "B to 4 Mo; Cl to 3 Mo"}}, "at_the_top": {"bonds_to_the_slab_Å": {"B1–Mo(s)": [2.19, 2.25, 2.44, 2.52], "Cl2–Mo(s)": [2.65]}, "own_bonds_Å": {"B1–Cl2": 1.93}, "bader_charge_e": -0.89, "bader_charges_e": {"B1": -0.21, "Cl2": -0.68}, "work_function_eV": {"clean": 4.27, "with_it": 4.31}, "d_band_centre_of_the_bonded_atoms_when_clean_eV": -0.17, "largest_move_of_a_slab_atom_Å": 0.17, "wavenumbers_cm-1": "5 101 165 206 369 577", "structure_Å": "B1 0.00 0.00 0.53; Cl2 0.45 -1.20 1.96; Mo(s) -0.16 -0.49 -1.60; Mo(s) 1.52 1.48 -0.68; Mo(s) -0.99 1.95 0.02; Mo(s) 2.29 -0.96 0.08"}}, "doubts": ["Some of these results are doubtful; see the notes after them."], "notes_on_the_results": {"doubts": ["On a rigid slab the saddle has no imaginary mode, so its lowest one is left out of the rates."]}, "run_times": ["a search for a fragment's poses with the learned potential PET-MAD (86 atoms): 158 s on 16 vCPUs (Intel Xeon).", "a search for a step's saddles with the learned potential PET-MAD (86 atoms): 697 s on 16 vCPUs (Intel Xeon).", "rev-vdW-DF2 search for a saddle and its ends in our DFT code, with the learned potential PET-MAD choosing the steps, 2 runs (86 atoms): 473 to 1,133 s each on 16 vCPUs (AMD EPYC).", "rev-vdW-DF2 relaxation of a slab in our DFT code (84 atoms): 71 s on 16 vCPUs (Intel Xeon).", "rev-vdW-DF2 single point on a slab in our DFT code, with a search for lower electronic states, 3 runs (84 to 86 atoms): 55 to 929 s each on 16 vCPUs (AMD EPYC, Intel Xeon).", "r²SCAN+rVV10 single point on a slab in our DFT code, with a search for lower electronic states, 2 runs (84 to 86 atoms): 183 to 214 s each on 16 vCPUs (AMD EPYC).", "optB88-vdW single point on a slab in our DFT code, with a search for lower electronic states, 2 runs (84 to 86 atoms): 81 to 181 s each on 16 vCPUs (Intel Xeon).", "RPBE single point on a slab in our DFT code, with a search for lower electronic states, 2 runs (84 to 86 atoms): 165 to 168 s each on 16 vCPUs (Intel Xeon).", "searches for saddles and their ends with a learned potential, and not DFT (86 atoms): 21 s on one shared H100.", "rev-vdW-DF2 force constants of an adsorbate by finite differences in our DFT code (86 atoms): 315 s on 16 vCPUs (Intel Xeon)."]}